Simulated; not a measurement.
{"formula": "Ti5P2Te4", "space_group": "R-3m", "property": "band gap", "method": {"name": "HSE06, without phonons or spin–orbit coupling, but for the values that name the coupling", "program": "dft", "known_error": "In our tests HSE06 closed several narrow gaps, of up to 0.3 eV, and an optical one of 0.75 eV. A zero can also be false where the real crystal has a lower symmetry."}, "notes": ["The calculation keeps the crystal's symmetry, so it could miss a gap that needs orbitals or charges to order, or atoms to pair."], "structure": {"cell": {"a": 3.65, "c": 58.514}, "sites": [["Ti", "3a", 0, 0, 0], ["Ti", "6c", 0, 0, 0.0631], ["Ti", "6c", 0, 0, 0.4399], ["P", "6c", 0, 0, 0.249], ["Te", "6c", 0, 0, 0.1375], ["Te", "6c", 0, 0, 0.3637]], "relaxed_in": "r²SCAN+rVV10", "starting_structure": "a guess, made by putting other elements into another crystal's structure, and relaxing or resizing it with learned potentials"}, "values": {"band_gap_eV": 0.0, "band_gap_with_spin_orbit_eV": 0.0}, "ground_state": {"method": "r²SCAN+rVV10", "program": "dft", "energy_above_hull_meV_per_atom": 29, "band_gap_eV": 0.0, "band_gap_with_spin_orbit_eV": 0.0, "magnetic_order": "none"}, "notes_on_the_results": {"notes": ["When HSE06 is made self-consistent with spin–orbit coupling, there is still no gap."]}, "run_times": {"this_property": ["HSE06 single point with band energies (11 atoms, 100 k-points, bands at 9 k-points): 49 s on 16 vCPUs (AMD EPYC).", "HSE06 single point (11 atoms, 100 k-points): 25 s on 16 vCPUs (AMD EPYC).", "r²SCAN+SOC single point with band energies (11 atoms, 169 k-points, with a search for the band edges over many further k-points): 42 s on 16 vCPUs (AMD EPYC).", "HSE06+SOC single point with band energies (11 atoms, 100 k-points, bands at 3 k-points): 4.4 min on 32 vCPUs (AMD EPYC).", "r²SCAN single point, 2 runs (11 atoms): 7 s (49 k-points) and 14 s (392 k-points) on 4 vCPUs.", "r²SCAN single point with band energies (11 atoms, 256 k-points, bands at 148 k-points): 13 s on 16 vCPUs (AMD EPYC).", "Together these used 2.9 vCPU-hours."]}}